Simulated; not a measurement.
{"material": "amorphous Zr₀.₉Ti₀.₁O₂ on monolayer MoSe₂", "family": "amorphous insulators on monolayer channels", "design": {"channel": "MoSe2", "host": "Zr", "guest": "Ti", "share": 0.1, "nitrogen": 0}, "what": "band alignment of amorphous Zr₀.₉Ti₀.₁O₂ and monolayer MoSe₂, as the mean of 16 stacks", "method": "A stack is periodic, with one perfect trigonal prismatic sheet of 12 formula units between the two faces of a film of the insulator. The film was melted and quenched alone by the learned potential PET-MAD, with every mass set to 25 u, and four hydrogens on each face, which extra anions balance (two H₂O in an oxide). Restraints kept it within 21 Å, the anions apart, and each hydrogen on an anion near its face. That potential, with D3's dispersion, laid the sheet on the film and set the stack's height. Then r²SCAN+rVV10 relaxed its atoms for up to about eight steps at Γ, and r²SCAN at one other k-point lined up the sheet and the film's middle by the potentials at their atoms. The insulator's edges are medians over 6 cells of the glass alone, which PET-MAD quenched and r²SCAN relaxed. They are from PBE0 with 1/ε∞ of exact exchange, in one snapshot of PET-MAD's zero-point and 300 K vibrations. The sheet is cut from the 2H crystal, as r²SCAN+rVV10 relaxes that. Its edges are the free sheet's in HSE06, each moved as spin–orbit coupling moves r²SCAN's. The code is our DFT code, but for the crystal, the spin–orbit shifts and the glass's ε∞, which are VASP's. The optical permittivity is from r²SCAN in VASP.", "check_against_measurements": {"summary": "This method failed its check, against 20 barriers for holes by photoemission on MoS₂ and WS₂ of one or more layers. A change of insulator was 1.31 eV off (root mean square), where 0.5 was allowed and predicting no change gives 1.28. The values were 1.0 eV off, and the worst, one each of TiO₂ and ZnO, 2.5 eV. Three changes of channel on silica were 0.95 eV off, against 0.57. Six conduction edges by internal photoemission were from 0.4 eV too low to 1.4 eV too high. These figures are from before hydrogen was tethered to the anions in the melt. The channel's gap, which the barrier for electrons subtracts, is unchecked, as are the density, the permittivity and the bonds.", "properties": {}}, "caveats": ["The barriers rest on the dipoles of the film's faces, which the potential and the assumed amount of hydrogen set, and the standard errors leave that out. The potential feels no long-range field, and nothing keeps a film unpolarised. So a stack's barriers are for the film's middle, between faces whose own can differ by 2 eV. An insulator that is grown on a sheet may meet it quite differently, and its screening of the sheet's gap isn't included.", "A stack has a gap if r²SCAN gives it over 0.3 eV at its one k-point. The others are averaged in, and the mean is unsound if they are the majority.", "By our own rule, a cell is partly crystallised if its cations' strongest Bragg peak is over half a perfect crystal's. Glassy ones have 0.15 to 0.4 of it, and some lie between.", "The hybrid's gaps of these glasses can miss those of real films by about 2 eV either way. Silica's is 9.9 eV against a measured 8.9 (Afanas'ev and Stesmans, 2000).", "The quick quench leaves defects in some films, such as molecules of water, or silicon with under four anions."], "percent_of_stacks_with_a_gap": 100.0, "channel_gap_ev": 1.799, "values": {"electron_barrier_ev": 1.371, "hole_barrier_ev": 2.355, "insulator_gap_ev": 5.525, "density_g_cm3": 5.157, "optical_permittivity": 4.598}, "standard_errors_of_sampling": {"electron_barrier_ev": 0.106, "hole_barrier_ev": 0.076, "insulator_gap_ev": 0.1, "density_g_cm3": 0.04, "optical_permittivity": 0.024}, "standard_deviation_between_stacks_ev": 0.268, "with_the_glass_edges_from": {"r2scan": {"electron_barrier_ev": 0.637, "hole_barrier_ev": 1.562}, "hse06": {"electron_barrier_ev": 1.15, "hole_barrier_ev": 2.269}, "dielectric_dependent_pbe0_at_rest": {"electron_barrier_ev": 1.403, "hole_barrier_ev": 2.469}}, "partly_crystallised_but_counted_with_the_rest": {"stacks": "0 of 16", "cells_of_the_glass": "0 of 6"}, "estimate_for_four_sheets": {"how": "No such stack was calculated. Four free sheets' edges are placed by the potentials at their outermost sheet's atoms, in the monolayer's line-up. They are from a 6×6 k-mesh, which can widen the gap by about 0.1 eV.", "electron_barrier_ev": 1.41, "hole_barrier_ev": 2.576, "channel_gap_ev": 1.539}, "definitions": "The barrier for holes is the channel's valence edge less the insulator's, and that for electrons is the insulator's conduction edge less the channel's. By our own rule, the glass's valence edge passes over one filled level for every 20 anions, which in oxides usually puts it 0.2 to 0.7 eV under the highest, and with nitrogen can put it further. Its conduction edge passes over up to as many empty levels that are spread over fewer than ten atoms.", "run_times": ["r²SCAN and HSE06 on the channel in our DFT code, 2 runs (3 to 12 atoms): 10 to 58 s each on 16 vCPUs (AMD EPYC).", "melt, quench and vibrations of the glass with PET-MAD, 6 runs (99 atoms): 1,673 to 2,534 s each on 4 vCPUs (AMD EPYC, Intel Xeon).", "r²SCAN relaxation of the glass in our DFT code, 6 runs (99 atoms): 88 to 442 s each on 16 vCPUs (AMD EPYC, Intel Xeon).", "levels of the glass in our DFT code, once with HSE06 and twice with dielectric-dependent PBE0, 6 runs (99 atoms): 208 to 513 s each on 16 vCPUs (AMD EPYC, Intel Xeon).", "melt and quench of the film with PET-MAD, 16 runs (132 atoms): 1,542 to 2,679 s each on 4 vCPUs (AMD EPYC).", "relaxation of the sheet on the film with PET-MAD and D3, 16 runs (168 atoms): 608 to 863 s each on 4 vCPUs (AMD EPYC).", "r²SCAN+rVV10 relaxation of the stack in our DFT code, 16 runs (168 atoms): 90 to 227 s each on 16 vCPUs (AMD EPYC, Intel Xeon)."]}